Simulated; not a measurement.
{"formula": "ZnMnO(AsO4)", "space_group": "Pnma", "property": "a calculation that gave no result", "of": {"calculation": "magnetocrystalline anisotropy", "settings": {"functional": "r2SCAN", "self-consistent": false}}, "method": {"name": "magnetocrystalline anisotropy, for the crystal as relaxed in r²SCAN+U (U = 1.7 eV on Mn)", "program": "dft"}, "notes": ["The remaining notes are on the crystal's structure and ground state.", "In our tests on oxides, the gap in r²SCAN with a U missed measured ones by 0.5 eV on average, and was about as often too wide as too narrow.", "r²SCAN+U can choose the wrong magnetic order, or give one to a crystal that really has none."], "structure": {"cell": {"a": 8.028, "b": 6.121, "c": 8.261}, "sites": [["Zn", "4c", 0.0161, 0.25, 0.3066], ["Mn", "4a", 0, 0, 0], ["As", "4c", 0.3552, 0.25, 0.8327], ["O", "4c", 0.0103, 0.25, 0.5323], ["O", "4c", 0.1651, 0.25, 0.9178], ["O", "4c", 0.4012, 0.25, 0.4052], ["O", "8d", 0.128, 0.5227, 0.2153]], "relaxed_in": "r²SCAN+U (U = 1.7 eV on Mn)", "starting_structure": "a calculated one from the Materials Project"}, "ground_state": {"method": "r²SCAN+U", "program": "dft", "energy_above_hull_meV_per_atom": 26, "magnetic_order": "ferromagnetic"}, "notes_on_the_results": {"notes": ["The anisotropy is not settled, since the spins' response to spin–orbit coupling comes out unstable. An unstable response may be the method's fault, or the calculated collinear order may be no minimum.", "The remaining notes are on the crystal's structure and ground state.", "The crystal's relaxation began in space group P2_12_12_1 with 32 atoms in the primitive cell, and ended within 0.03 Å of the higher symmetry of space group Pnma.", "The gap depends on the magnetic order: on the k-points of the final runs in r²SCAN+U, an order with opposed spins at +1.5 meV per Mn has a gap about 0.4 eV wider than the given order's."]}, "run_times": {"this_calculation": ["r²SCAN single point with force-theorem magnetic anisotropy, stopped by an error, 3 runs (32 atoms, 36 k-points, spin-polarised): 1.7 to 2.8 min each on 16 vCPUs (AMD EPYC), summing to 6.5 min."]}}